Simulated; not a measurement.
{"material": "amorphous Ge₂₂Se₅₅Te₂₃", "nominal_atomic_percent": {"Ge": 22.0, "Se": 55.0, "Te": 23.0}, "how_its_cells_were_made": "A learned potential (a NEP) cooled 6 melts of about 100 atoms (starting temperature 1200 K) at 0.7 K/ps, under 0.3 GPa, and another, PET-MAD, annealed them. VASP, in r²SCAN+rVV10 without spin, then relaxed each glass's atoms and volume at 0 K. The melts were cooled under a load, which was chosen to bring six trial glasses near their measured densities. So fast a quench leaves more disorder than a real glass has, and the composition may really crystallise or unmix.", "cell": "Number 4 of 6. One cell's values scatter about the glass's.", "atoms_in_the_cell": {"Ge": 22, "Se": 55, "Te": 23}, "structure": {"method": "A learned potential's quench, last relaxed in r²SCAN+rVV10 by our DFT code.", "cubic_cell_side_angstrom": 14.66, "positions_angstrom": {"Ge": [[8.62, 8.67, 9.99], [11.36, 1.62, 2.4], [13.47, 4.15, 9.18], [6.04, 9.35, 5.32], [10.38, 0.17, 9.0], [0.42, 3.06, 2.39], [11.42, 9.97, 7.74], [8.0, 6.61, 0.24], [3.63, 6.23, 6.43], [0.74, 14.15, 3.57], [9.38, 4.64, 2.16], [1.45, 13.16, 7.07], [12.92, 13.1, 8.76], [14.21, 6.61, 11.69], [8.07, 9.56, 12.86], [11.18, 8.37, 5.17], [6.24, 7.43, 7.85], [7.36, 0.96, 10.72], [1.18, 3.57, 11.05], [12.68, 5.44, 3.81], [14.05, 0.19, 0.22], [3.0, 8.82, 3.76]], "Se": [[9.84, 8.23, 12.0], [3.19, 14.62, 6.47], [9.1, 7.53, 4.3], [14.13, 4.69, 5.53], [9.48, 10.63, 8.95], [12.96, 9.99, 13.28], [9.23, 2.43, 1.44], [12.49, 3.69, 7.08], [7.29, 8.9, 0.32], [4.03, 7.62, 2.07], [1.09, 4.91, 9.01], [8.29, 6.68, 8.71], [9.07, 0.92, 12.4], [11.41, 13.91, 7.08], [1.97, 4.87, 2.52], [3.17, 2.37, 11.35], [13.24, 7.65, 13.6], [8.09, 14.3, 8.87], [0.12, 1.67, 4.3], [3.06, 1.58, 9.03], [8.27, 11.94, 12.78], [12.83, 7.79, 3.55], [14.62, 12.69, 5.28], [6.19, 2.1, 13.98], [1.08, 10.1, 3.22], [0.78, 4.96, 12.93], [5.85, 6.84, 5.47], [7.16, 5.53, 2.18], [0.08, 13.8, 12.86], [5.49, 14.37, 11.46], [6.14, 9.78, 7.64], [0.29, 14.31, 8.79], [10.42, 4.81, 4.36], [7.96, 9.61, 3.98], [7.84, 3.95, 6.39], [13.42, 10.79, 8.69], [10.32, 6.09, 0.52], [10.6, 14.16, 3.51], [13.91, 2.29, 10.6], [7.15, 5.53, 12.94], [12.29, 5.77, 10.51], [1.97, 7.65, 5.59], [14.16, 13.1, 1.84], [4.2, 6.62, 8.74], [13.23, 4.46, 1.71], [4.34, 10.67, 4.43], [3.08, 13.98, 3.06], [11.19, 10.7, 5.48], [6.8, 3.23, 10.3], [3.27, 3.94, 5.99], [1.09, 1.82, 0.5], [11.9, 1.0, 0.02], [11.69, 13.79, 10.68], [11.75, 7.65, 7.37], [6.58, 9.41, 11.0]], "Te": [[1.23, 10.14, 12.06], [10.34, 3.08, 11.83], [3.05, 11.92, 10.28], [1.18, 8.02, 10.27], [4.18, 3.33, 0.27], [9.05, 1.8, 5.41], [10.33, 12.53, 14.27], [11.14, 10.13, 0.52], [2.71, 8.92, 14.4], [4.59, 14.15, 8.98], [8.65, 12.75, 2.68], [6.6, 0.54, 5.21], [5.57, 12.46, 0.12], [4.04, 3.74, 3.46], [0.44, 8.6, 1.27], [5.96, 3.17, 7.91], [10.3, 2.81, 9.05], [2.49, 10.88, 7.83], [4.74, 5.76, 13.57], [2.59, 13.76, 13.4], [7.55, 12.67, 5.27], [6.73, 0.16, 1.0], [2.82, 12.27, 1.13]]}}, "density": {"method": "The volume that VASP's r²SCAN+rVV10 gave after the learned potential's quench.", "known_error": "It was about 4% under the measured density in 32 chalcogenide glasses and films.", "g_per_cm3": 4.68}, "thermal_conductivity": {"method": "Calculated by the harmonic theory of Allen and Feldman, in r²SCAN+rVV10 without spin, by our plane-wave PAW DFT code. That relaxed the cell's atoms again at its volume, to 0.003 eV/Å, and found its force constants by perturbation theory, at 300 eV and Γ. They were interpolated to 4×4×4 wavevectors, with the long-ranged forces of the Born charges. A mode's diffusivity sums its couplings to the others by the heat flux, and we gave that sum's delta function a Gaussian's standard deviation of 0.35 meV, which is four spacings of the lower half of the modes. The modes have Bose–Einstein statistics, and the structure is frozen at every temperature. Anharmonicity, the long free paths of sound waves, any electrons' heat and a film's interfaces are left out.", "known_error": "It usually reads low, and it failed its check on changes. For about 35 chalcogenide glasses and films at room temperature, it gave a median of about 0.75 of the measured value, and 0.6 to 1.15 for eight in ten. Most bulk selenides read about 0.7, as did Ge₂Sb₂Te₅, the best-measured film, while one laboratory's films and two Te-rich glasses mostly read high. It followed the changes among bulk Ge–Ga–Se glasses, but among like tellurides it did worse than assuming none. Other temperatures are unchecked, and many such glasses soften or crystallise below 600 K.", "at_300_k_w_per_m_k": 0.142, "along_x_y_and_z_at_300_k_w_per_m_k": [0.155, 0.137, 0.134], "by_temperature_w_per_m_k": {"100 K": 0.131, "150 K": 0.137, "200 K": 0.14, "250 K": 0.141, "300 K": 0.142, "400 K": 0.143, "500 K": 0.143, "600 K": 0.144}}, "dielectric_response": {"method": "Perturbation theory in r²SCAN+rVV10 by our DFT code, on one shifted k-point, with the ions' part from the harmonic modes at Γ. One soft mode can dominate that part in a cell.", "known_error": "These weren't checked against measurements, and defect levels in a quenched cell's gap can inflate them. In 99 chalcogenide cells the electronic constant was a median 6% above that of a method in VASP, and the static one 9%. In this cell, the program warned that the k-points may be too few for this response.", "electronic_dielectric_constant": 9.18, "static_dielectric_constant": 16.9, "mean_born_charges_e": {"Ge": 2.49, "Se": -1.23, "Te": 0.56}}, "run_times": ["r²SCAN+rVV10 relaxation, perturbation theory with a field and Allen–Feldman sums in our DFT code (100 atoms): 1,179 s on 16 vCPUs (AMD EPYC)."]}